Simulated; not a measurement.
{"formula": "LiBi2PtO6", "space_group": "P2_1/c", "property": "relaxed structure and formation energy", "method": {"name": "r²SCAN", "program": "dft", "known_error": "On oxides and halides in our tests, it missed measured formation enthalpies by 0.07 eV per atom and volumes by 1% on average. Its competing phases and elements may have used any of our builds. Put on one zero, their energies agreed within 0.13 meV per atom in nine of ten, but about one magnetic run in fifty ended in another state."}, "notes": ["A learned potential took the relaxation's first steps, and DFT finished it. No distortion of lower symmetry was looked for, except any that an order of spins or orbitals brings, so the crystal may be unstable against one.", "The values with spin–orbit coupling rest on a further run, with no atom moved and the spins started along c. All the others leave it out. In our tests on four compounds of Pb, formation energies lay 0.12 eV per atom below measured enthalpies on average without the coupling, and 0.03 below with it.", "The hull is built from a list of measured and predicted phases of these elements, in the same method. Most of those were relaxed by a learned potential and then loosely by DFT, which in a few left the potential's cell as it was.", "In our tests the cohesive energies of 22 transition metals missed by 0.4 eV per atom on average, and a compound carries its elements' errors in proportion.", "Without spin–orbit coupling, which lowers free atoms of Tl, Pb, Bi and Po, the cohesive energy is too high.", "The states at the Fermi level are averaged over about 0.1 eV.", "A label such as O1 counts that element's sites, in the structure's order.", "The formation energy is relative to bcc Li, rhombohedral Bi, fcc Pt and O₂ molecules.", "Our list of phases has no other structure of this formula, so none was compared.", "Without a U, r²SCAN can turn an insulating oxide or halide with moments into a metal.", "r²SCAN can give a metal moments that are too large, or that the real one lacks, and can choose the wrong order."], "caution": "Some of these results are doubtful; see the notes after them.", "values": {"formation_energy_eV_per_atom": -1.2, "energy_above_hull_meV_per_atom": 24, "cohesive_energy_eV_per_atom": 4.09, "band_gap_eV": 0.0, "states_at_fermi_level_per_eV_per_atom": 0.42, "unenhanced_sommerfeld_coefficient_mJ_per_K2_per_mol_of_atoms": 0.99, "density_g_per_cm3": 9.56, "volume_Å3_per_atom": 12.43, "magnetic_order": "ferromagnetic", "kind_of_order_is_decided_in_this_method": false, "net_moment_μB_per_formula_unit": 0.58, "formation_energy_with_spin_orbit_eV_per_atom": -1.121, "band_gap_with_spin_orbit_eV": 0.0, "dimensions_of_bonding": 3, "is_polar": false, "nearest_neighbours_Å": {"Pt–O": 1.99, "Li–O": 2.08, "Bi–O": 2.28}, "neighbours": {"Li": "6 O (2 at 2.08, 2 at 2.22 and 2 at 2.24 Å) [LiO₆ octahedron, angles 81 to 99°]", "Bi": "8 O (6 at 2.28 to 2.54 and 2 at 2.93 to 2.96 Å) [1 more O at 3.38 Å]", "Pt": "6 O (4 at 1.99 and 2 at 2.00 Å) [PtO₆ octahedron, angles 85 to 95°]", "O1": "1 Pt at 1.99 Å, 1 Li at 2.08 Å and 2 Bi at 2.28 and 2.33 Å", "O2": "1 Pt at 2.00 Å, 1 Li at 2.22 Å and 3 Bi (1 at 2.32, 1 at 2.35 and 1 at 2.96 Å)", "O3": "1 Pt at 1.99 Å, 1 Li at 2.24 Å and 3 Bi (1 at 2.40, 1 at 2.54 and 1 at 2.93 Å)"}, "shortest_distances_of_other_pairs_Å": {"Li–Bi": 3.1, "Bi–Pt": 3.24, "Bi–Bi": 3.68, "Li–Pt": 3.85}, "lowest_mixture_of_other_formulas": [{"formula": "Bi4O7", "space_group": "P-1", "share_of_atoms": 0.367, "formation_energy_eV_per_atom": -1.197, "structure_is_from": "the Materials Project"}, {"formula": "Bi3Pt3O11", "space_group": "Pn-3", "share_of_atoms": 0.34, "formation_energy_eV_per_atom": -0.992, "structure_is_from": "the Materials Project"}, {"formula": "Li2PtO3", "space_group": "C2", "share_of_atoms": 0.24, "formation_energy_eV_per_atom": -1.495, "structure_is_from": "the Materials Project"}, {"formula": "Li3BiO4", "space_group": "P4_2/mnm", "share_of_atoms": 0.053, "formation_energy_eV_per_atom": -1.675, "structure_is_from": "the Materials Project"}], "energy_above_that_mixture_meV_per_atom": 24}, "structure": {"cell": {"a": 5.457, "b": 5.918, "c": 9.366, "beta": 124.71}, "sites": [["Li", "2a", 0, 0, 0], ["Bi", "4e", 0.2377, 0.0717, 0.7327], ["Pt", "2d", 0.5, 0, 0.5], ["O", "4e", 0.1478, 0.0511, 0.2575], ["O", "4e", 0.2122, 0.6681, 0.029], ["O", "4e", 0.3821, 0.2264, 0.0699]], "relaxed_in": "r²SCAN", "before_relaxation": {"source": "a calculated one from the Alexandria database", "space_group": "P2_1/c", "cell": {"a": 5.524, "b": 5.959, "c": 9.517, "beta": 124.83}, "sites": [["Li", "2a", 0, 0, 0], ["Bi", "4e", 0.2395, 0.0701, 0.7324], ["Pt", "2d", 0.5, 0, 0.5], ["O", "4e", 0.1461, 0.0532, 0.2583], ["O", "4e", 0.2138, 0.6697, 0.0301], ["O", "4e", 0.3855, 0.2243, 0.0717]]}}, "notes_on_the_results": {"notes": ["Through its 6 O, Li shares faces with 2 Bi, edges with 4 Bi, and corners with 2 Bi and 6 Pt. Through its 8 O, Bi shares faces with 1 Li and 1 Pt, edges with 2 Li, 4 Bi and 2 Pt, and corners with 1 Li, 6 Bi and 1 Pt. Through its 6 O, Pt shares faces with 2 Bi, edges with 4 Bi, and corners with 6 Li and 2 Bi.", "The relaxed crystal is itself among the listed phases, one from Alexandria.", "The magnetic order is undecided, since the lowest states are too close to rank with confidence.", "Its states at the Fermi level have no value with spin–orbit coupling, since the ground state and the further runs with it and without it don't all have the same net moment, which may or may not be the coupling's doing.", "The moments vanish in a run with spin–orbit coupling, so the magnetic order that is given may exist only without it."]}, "run_times": {"relaxation_and_ground_state": ["The learned potential PET-MAD, first guess at the structure, which DFT may not use (20 atoms): 16 s on 4 vCPUs (AMD EPYC).", "r²SCAN single point, 2 runs (20 atoms): 23 s (72 k-points, light settings) and 52 s (36 k-points, spin-polarised) on 4 vCPUs (Intel Xeon).", "r²SCAN single point, 13 runs: from 6 s to 27 s (both of those: 20 atoms, 72 k-points, spin-polarised, light settings) on 16 vCPUs, summing to 3.1 min.", "r²SCAN relaxation, 2 runs (20 atoms): 28 s (160 k-points, spin-polarised, 7 steps) and 48 s (350 k-points, 6 steps) on 16 vCPUs.", "r²SCAN single point with band energies, 2 runs (20 atoms, 350 k-points, spin-polarised): 91 s (bands at 272 k-points) and 96 s (bands at 5 k-points) on 16 vCPUs (Intel Xeon).", "r²SCAN single point with density of states, 2 runs (20 atoms, 72 k-points, 576-point k-mesh for the density of states, spin-polarised): 38 to 85 s each on 16 vCPUs (Intel Xeon).", "r²SCAN+SOC single point with density of states (20 atoms, 72 k-points, 576-point k-mesh for the density of states): 79 s on 16 vCPUs (AMD EPYC).", "Together these used 3.0 vCPU-hours."]}}